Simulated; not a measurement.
{"formula": "Na3(CO3)F", "space_group": "R-3c", "property": "relaxed structure and formation energy", "method": {"name": "r²SCAN", "program": "dft", "known_error": "On oxides and halides in our tests, it missed measured formation enthalpies by 0.07 eV per atom and volumes by 1% on average. Its competing phases and elements may have used any of our builds. Put on one zero, their energies agreed within 0.13 meV per atom in nine of ten, but about one magnetic run in fifty ended in another state."}, "notes": ["A learned potential took the relaxation's first steps, and DFT finished it. No distortion of lower symmetry was looked for, except any that an order of spins or orbitals brings, so the crystal may be unstable against one.", "The hull is built from a list of measured and predicted phases of these elements, in the same method. Most of those were relaxed by a learned potential and then loosely by DFT, which in a few left the potential's cell as it was.", "The formation energy is relative to bcc Na, graphite, O₂ molecules and F₂ molecules.", "Our list of phases has no other structure of this formula, so none was compared.", "The gap in r²SCAN is typically 20 to 30% too narrow, by our tests."], "values": {"formation_energy_eV_per_atom": -2.139, "energy_above_hull_meV_per_atom": 7, "cohesive_energy_eV_per_atom": 4.67, "band_gap_eV": 5.14, "gap_is_direct": true, "least_direct_gap_eV": 5.14, "density_g_per_cm3": 2.75, "volume_Å3_per_atom": 11.18, "magnetic_order": "none", "dimensions_of_bonding": 3, "is_polar": false, "nearest_neighbours_Å": {"C–O": 1.29, "Na–F": 2.3}, "neighbours": {"Na": "2 F at 2.30 Å and 5 O (2 at 2.46, 2 at 2.48 and 1 at 2.51 Å)", "C": "3 O at 1.29 Å", "O": "1 C at 1.29 Å and 5 Na (2 at 2.46, 2 at 2.48 and 1 at 2.51 Å)", "F": "6 Na at 2.30 Å"}, "shortest_distances_of_other_pairs_Å": {"Na–Na": 3.06}, "lowest_mixture_of_other_formulas": [{"formula": "Na2CO3", "space_group": "P2_1/c", "share_of_atoms": 0.75, "formation_energy_eV_per_atom": -1.877, "structure_is_by_analogy": true}, {"formula": "NaF", "space_group": "Fm-3m", "share_of_atoms": 0.25, "formation_energy_eV_per_atom": -2.951, "structure_is_from": "the Materials Project"}], "energy_above_that_mixture_meV_per_atom": 7}, "structure": {"cell": {"a": 6.647, "c": 14.029}, "sites": [["Na", "18e", 0.4276, 0, 0.25], ["C", "6a", 0, 0, 0.25], ["O", "18e", 0.8057, 0, 0.25], ["F", "6b", 0, 0, 0]], "relaxed_in": "r²SCAN", "before_relaxation": {"source": "a calculated one, made by putting other elements into a structure from the Materials Project or the Crystallography Open Database and relaxing it with the learned potential PET-OMat", "space_group": "R-3c", "cell": {"a": 6.738, "c": 14.567}, "sites": [["Na", "18e", 0.4274, 0, 0.25], ["C", "6a", 0, 0, 0.25], ["O", "18e", 0.8063, 0, 0.25], ["F", "6b", 0, 0, 0]]}}, "notes_on_the_results": {"notes": ["Through its 5 O and 2 F, Na shares faces with 4 Na, edges with 6 Na and 1 C, and corners with 6 Na and 3 C. Through its 3 O, C shares edges with 3 Na, and corners with 9 Na.", "No moments survive from a start with parallel spins.", "The band gap is direct, at Γ."]}, "run_times": {"relaxation_and_ground_state": ["The learned potential PET-MAD, first guess at the structure, which DFT may not use (16 atoms): 10 s on 4 vCPUs (AMD EPYC).", "r²SCAN single point, 2 runs (16 atoms): 7 s (4×4×4 k-mesh, spin-polarised) and 7 s (6×6×6 k-mesh) on 4 vCPUs (AMD EPYC).", "r²SCAN relaxation (16 atoms, 4×4×4 k-mesh, 5 steps): 8 s on 4 vCPUs (AMD EPYC).", "r²SCAN single point with band energies, 2 runs (16 atoms, 4×4×4 k-mesh): 5 s (bands at 3 k-points) and 8 s (bands at 60 k-points) on 4 vCPUs (AMD EPYC).", "Together these used 3.0 vCPU-minutes."]}}